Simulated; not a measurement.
{"formula": "Rh2AgB", "space_group": "P-3m1", "property": "plasma frequency and Fermi velocity", "method": {"name": "r²SCAN", "program": "The DFT code and BoltzTraP2 26.3.1", "known_error": "In our tests on 28 metals, its plasma frequencies missed the measured ones by 13% in the median and were mostly too high, most of all in the magnets Fe and FeSn, at 1.7 and 2.6 times the measured."}, "notes": ["BoltzTraP2 interpolated the bands from 449 irreducible k-points. The sums over the Fermi surface are at 300 K, without spin–orbit coupling. The plasma frequency is Drude's, unscreened. All electrons are taken to have one mean free path λ, which isn't calculated. Correlations that make electrons heavier are left out."], "values": {"plasma_frequency_eV": 5.81, "rms_fermi_velocity_1e5_m_per_s": 6.2, "resistivity_times_mean_free_path_1e-16_ohm_m2": 9.56, "lowest_plasma_frequency_eV": 5.7, "highest_plasma_frequency_eV": 6.03, "resistivity_times_mean_free_path_along_best_axis_1e-16_ohm_m2": 9.14, "resistivity_times_mean_free_path_along_worst_axis_1e-16_ohm_m2": 10.5}, "structure": {"cell": {"a": 2.982, "c": 6.871}, "sites": [["Rh", "2d", "1/3", "2/3", 0.3281], ["Ag", "1a", 0, 0, 0], ["B", "1b", 0, 0, 0.5]], "relaxed_in": "r²SCAN", "starting_structure": "a calculated one from the Alexandria database"}, "ground_state": {"method": "r²SCAN", "program": "dft", "energy_above_hull_meV_per_atom": 63, "magnetic_order": "none"}, "notes_on_the_results": {"notes": ["The plasma frequency is 5.70 eV in the ab plane and 6.03 along c, with a root mean square of 5.81. On their own k-mesh, these sums have 0.44 states per eV and atom at the Fermi level.", "The resistivity times λ is 9.14 × 10⁻¹⁶ Ω m² in the ab plane and 10.5 along c, with a harmonic mean of 9.56."]}, "run_times": {"this_property": ["r²SCAN single point with band energies, 3 runs (4 atoms, 882 k-points): from 9 s (bands at 168 k-points) to 15 s (bands at 449 k-points) on 4 vCPUs (AMD EPYC), summing to 36 s.", "BoltzTraP2, band interpolation and Boltzmann transport, 2 runs (4 atoms, 5 bands): 11 s (168 irreducible k-points) and 14 s (449 irreducible k-points) on 4 vCPUs (AMD EPYC).", "Together these used 4.1 vCPU-minutes."]}}